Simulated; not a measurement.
{"formula": "MnU2N3", "space_group": "Immm", "property": "electric field gradients and quadrupole couplings", "method": {"name": "r²SCAN", "program": "dft", "known_error": "In our tests on 74 crystals, none a known magnet or with a U, 83 quadrupole couplings lay typically 10% from the measured ones, but small ones can be far off, and in four salts with nearly degenerate d orbitals Fe's Mössbauer splittings were mostly 1.6 to 3 times too large."}, "notes": ["The gradients are for atoms at rest. Vzz is the tensor's principal value of largest size. A coupling is the size of eQVzz/h, for the isotope's tabulated quadrupole moment Q (Stone, IAEA, INDC(NDS)-0833, 2021). A site's number counts its element's sites in the structure's order.", "Spin–orbit coupling is left out, which can move the gradients at and beside U. In our tests it moved some heavy elements' by next to nothing, and Bi's in Bi₂Se₃ by over half.", "The gradients are those of the magnetic state, whose order, uneven filling of the orbitals or slight distortion can give a site a gradient or an asymmetry that the structure's symmetry forbids. Where it makes a site's atoms differ, the largest is given. An NQR line leaves out the hyperfine field of that order, which would split it.", "The remaining notes are on the crystal's structure and ground state.", "A partly filled 5f shell has several states in r²SCAN, and a calculation can end in one that is up to 0.1 eV per atom above the lowest, with another gap and another ranking of the magnetic orders. In our tests, r²SCAN's volumes for metals with moments on uranium ran from 4% too small to 7% too large. In our tests against measurement, r²SCAN bound U₂N₃ too strongly, by 0.12 to 0.15 eV per atom, though it had UN's formation energy right.", "DFT can miss strong correlation in the 5f bands of uranium, so the real states at the Fermi level may be quite different.", "r²SCAN can give a metal moments that are too large, or that the real one lacks, and can choose the wrong order."], "caution": "Some of these results are doubtful; see the notes after them.", "structure": {"cell": {"a": 3.359, "b": 3.803, "c": 12.154}, "sites": [["Mn", "2a", 0, 0, 0], ["U", "4i", 0, 0, 0.3545], ["N", "2d", 0.5, 0, 0.5], ["N", "4i", 0, 0, 0.1669]], "relaxed_in": "r²SCAN", "starting_structure": "a calculated one from the Materials Project"}, "values": {"sites": {"Mn": {"Vzz_1e21_V_per_m2": -4.18, "asymmetry": 0.22, "Vzz_axis": "along b (towards a neighbouring N)", "isotope": "55Mn", "quadrupole_coupling_size_MHz": 33.3, "highest_NQR_line_MHz": 9.9}, "U": {"Vzz_1e21_V_per_m2": null}, "N1": {"Vzz_1e21_V_per_m2": 1.54, "asymmetry": 0.79, "isotope": "14N", "quadrupole_coupling_size_MHz": 0.761, "highest_NQR_line_MHz": 0.721}, "N2": {"Vzz_1e21_V_per_m2": 0.29, "asymmetry": 0.37, "isotope": "14N", "quadrupole_coupling_size_MHz": 0.143, "highest_NQR_line_MHz": 0.121}}}, "ground_state": {"method": "r²SCAN", "program": "dft", "energy_above_hull_meV_per_atom": 2, "magnetic_order": "ferrimagnetic"}, "notes_on_the_results": {"notes": ["In 10²¹ V/m², Vzz comes out as −22.7 (asymmetry 0.65) at U. That isn't given as a value, since the f shell may be partly filled, and this calculation can't be relied on for which of its orbitals are filled.", "By Löwdin's projections, Mn's d orbitals hold 5.53 electrons, and dxy + dx²−y² − (dxz + dyz)/2 − dz² is +0.21, with z along the axis of Vzz. These counts move charge from anions to cations, so they compare only between sites with like neighbours, and to about 0.03 electron. A positive imbalance makes Vzz more positive, but uneven p orbitals, which aren't counted, often outweigh it.", "At N1 and N2, a coarser mesh of k-points may change the gradient by up to a quarter, or by 0.04 × 10²¹ V/m² where it is small.", "The remaining notes are on the crystal's structure and ground state.", "The ground state's moments on uranium are the spins alone, without the orbital moments that spin–orbit coupling brings. The real moments on uranium, and their order, may be quite different, and in many such metals they vanish."]}, "run_times": {"this_property": ["r²SCAN single point with electric field gradients, 2 runs (6 atoms, spin-polarised): 47 s (2,688 k-points) and 1.8 min (5,760 k-points) on 16 vCPUs (AMD EPYC).", "r²SCAN single point (6 atoms, 1,125 k-points, spin-polarised): 76 s on 4 vCPUs (AMD EPYC).", "Together these used 47 vCPU-minutes."]}}